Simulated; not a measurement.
{"formula": "La2Rh4GeSb3", "space_group": "P-4m2", "property": "Bader charges", "method": {"name": "r²SCAN, with Bader's analysis of the density", "program": "our DFT code", "known_error": "In our tests on over 100 crystals, our DFT code's and VASP's mean charges of an element differed by 0.01 e in the median, and by about 0.3 e at most, in perchlorates, where our DFT code's match a calculation with all the electrons."}, "notes": ["Sites are numbered by element in the order of the structure's list, and are given only where an element's atoms differ by 0.05 e or more.", "A Bader charge is not an oxidation state: in a salt it's usually smaller, and in an alloy it also counts how the atoms share the space.", "Our own script averages the atoms' charges, and gives any maximum of the density on a bond between two like atoms of a non-metal or metalloid to those atoms.", "Electrons between the atoms, as in an electride, count as an atom's unless the density has a maximum there.", "The values leave out spin–orbit coupling.", "The remaining notes are on the crystal's structure and ground state.", "The magnetic orders were compared without spin–orbit coupling, which is strong on Rh, and can change which is lowest."], "caution": "The crystal's structure or ground state is in some doubt; see the notes after the results.", "values": {"mean_charges_e": {"La": 1.59, "Rh": -0.81, "Ge": -0.02, "Sb": 0.02}, "charges_of_unlike_sites_e": {"Rh1": -0.65, "Rh2": -0.64, "Rh3": -0.97, "Sb1": 0.13, "Sb2": -0.03}, "mean_basin_volumes_Å3": {"La": 22.0, "Rh": 20.7, "Ge": 17.5, "Sb": 22.0}}, "structure": {"cell": {"a": 4.486, "c": 10.439}, "sites": [["La", "2g", 0, 0.5, 0.2578], ["Rh", "1a", 0, 0, 0], ["Rh", "1b", 0.5, 0.5, 0], ["Rh", "2g", 0, 0.5, 0.6172], ["Ge", "1c", 0.5, 0.5, 0.5], ["Sb", "1d", 0, 0, 0.5], ["Sb", "2g", 0, 0.5, 0.8659]], "relaxed_in": "r²SCAN", "starting_structure": "a calculated one from the Alexandria database"}, "ground_state": {"method": "r²SCAN", "program": "our DFT code", "energy_above_hull_meV_per_atom": 13, "magnetic_order": "ferromagnetic", "kind_of_order_is_decided_in_this_method": false}, "notes_on_the_results": {"notes": ["The remaining notes are on the crystal's structure and ground state.", "The magnetic order is undecided, since the lowest states are too close to rank with confidence. DFT often gives a metal weak moments that the real one lacks, so this one's may not be real."]}, "run_times": {"this_property": ["Our DFT code, r²SCAN single point with Bader charges (10 atoms, 512 k-points, spin-polarised): 37 s on 16 vCPUs (AMD EPYC)."]}}